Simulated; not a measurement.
{"formula": "SnSiP3", "space_group": "Pnma", "property": "optical response and colour of a metal", "method": {"name": "r²SCAN", "program": "dft", "known_error": "In our tests on 21 metals, its reflectance near 633 nm missed the measured one by 4 percentage points in the median, but by 19 to 28 in copper, TiN and AuAl₂, and in an earlier test by 38 in VN."}, "notes": ["The spectrum is that of independent particles, without local fields or spin–orbit coupling. The free electrons' damping isn't calculated, but taken as 0.1 eV. The transitions between bands are smeared by 0.1 eV, and their lifetimes, which would smooth peaks and dips, are left out.", "A reflectance is a flat surface's at normal incidence, and the colour is that of its mirror reflection in daylight. They and ε are means over polarisations. The film is free-standing and has that mean ε, and the sunlight is AM1.5G. The sphere is far smaller than the wavelength, and a value for a range is a mean over photon energy. The dip is the lowest clear local minimum from 390 to 750 nm, and its place is only rough.", "The lowest plasmon is taken as the first energy at which ε₁ rises through zero with an ε₂ under 2, or under 5 if that zero is sharp. The strongest peak of energy loss can lie far higher. Over 8 eV ε₁ often grazes zero, so the plasmon can be many eV wide, and another zero could have counted. Its energy hasn't been tested against measurement."], "structure": {"cell": {"a": 6.314, "b": 10.292, "c": 6.547}, "sites": [["Sn", "4a", 0, 0, 0], ["Si", "4c", 0.0198, 0.25, 0.416], ["P", "4c", 0.3832, 0.25, 0.4029], ["P", "8d", 0.0881, 0.5707, 0.4115]], "relaxed_in": "r²SCAN", "starting_structure": "a calculated one from the Alexandria database"}, "values": {"unscreened_plasma_energy_of_free_electrons_eV": 3.09, "least_unscreened_plasma_energy_over_polarisations_eV": 2.6, "polarisation_of_plasmon_and_onset": "along a", "lowest_plasmon_eV": 17.66, "interband_onset_eV": null, "reflectance_percent": {"450 nm": 42, "550 nm": 40, "633 nm": 45, "650 nm": 45}, "permittivity_at_633_nm": {"ε1": 10, "ε2": 16}, "dip_in_reflectance": {"wavelength_nm": 520, "reflectance_percent": 38}, "interband_ε2": {"0.5 eV": 11, "0.75 eV": 6.1, "1 eV": 6.2, "1.25 eV": 7.4, "1.5 eV": 13, "2 eV": 16, "3 eV": 17, "5 eV": 14}, "colour_CIELAB": {"L*": 71, "a*": 6, "b*": 0, "C*": 6}, "sunlight_absorbed_by_an_opaque_piece_percent": 57, "daylight_through_a_10_nm_film_percent": 32, "width_of_hyperbolic_range_eV": 0.0, "absorption_of_a_small_sphere_in_water_um2_per_um3": {"400 to 700 nm": 9.7, "700 to 1350 nm": 3.7}, "mean_interband_ε2_from_800_to_2500_nm": 7.8}, "ground_state": {"method": "r²SCAN", "program": "dft", "energy_above_hull_meV_per_atom": 32, "magnetic_order": "none"}, "notes_on_the_results": {"notes": ["The free electrons' plasma energy is 3.09 eV (3.5 along a, 3.2 along b and 2.6 along c). The plasmon is given for light polarised along a, where the crystal conducts best. That polarisation's ε₁ first rises through zero at 0.77 eV, but with an ε₂ of 6.9 that is too damped to count as a plasmon. The lowest zero that is sharp, or has little loss, is the plasmon at 17.66 eV.", "Up to 8 eV, the mean ε₂ of the transitions between bands has local peaks of 16 at 1.8 eV and 17 at 3.1 eV. For light polarised along a, the ε₂ of the transitions between bands is already over 1 at 0.3 eV, the lowest energy that is looked at, so no onset is given. A clear window, in which it stays under 1 just above the plasmon, is looked for only where the plasmon lies under 5 eV.", "At 633 nm, depending on the polarisation, it reflects 49% along a, 44% along b and 43% along c, a contrast of 6 points.", "Between 0.5 and 5 eV, a small sphere of it in water absorbs with its most prominent peak at 0.73 eV, where its cross-section for each volume is 7.8 μm² per μm³ and ε is −2.6 + 7.2i for the polarisation that absorbs most. By 5 eV that cross-section has risen further, to 38. The sphere's plasmon needs ε₁ near −3.5 and a small ε₂.", "From 4.35 eV to 4.97 eV, ε₁ is negative for one polarisation and positive for another, and that is the widest of several such stretches. But to count as hyperbolic it has to be larger in size than ε₂ in both, and no such range is 0.05 eV wide. Within that stretch it comes nearest at 4.84 eV, where ε is 0.14 + 11i along a, −1.5 + 16i along b and 0.53 + 11i along c."]}, "run_times": {"this_property": ["r²SCAN single point with independent-particle optics (20 atoms, 150 k-points, 121 empty bands): 8.5 min on 16 vCPUs (AMD EPYC)."]}}